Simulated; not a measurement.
{"formula": "MnTl2SnPo4", "space_group": "I-42m", "property": "effective masses", "method": {"name": "r²SCAN+rVV10 without spin–orbit coupling or phonons, as the bare bands' conductivity masses, averaged over each edge's carriers at 300 K", "program": "The DFT code and BoltzTraP2 26.3.1", "known_error": "We have no test on magnets, whose masses depend strongly on the functional."}, "notes": ["A carrier's mass is the harmonic mean over directions.", "The distance to the next band is the least at one k-point, among the states within 0.1 eV of the edge.", "The moments are held in their order, which a real crystal may have lost at 300 K. Another order, even of nearly the same energy, can halve or double a heavy mass.", "The remaining notes are on the crystal's structure and ground state.", "Nearly all the compounds of Po from which the hull is built are copies of like elements' compounds, so a missing competing phase is likelier than usual.", "The ground state's band edges weren't searched for again with spin–orbit coupling, so its gap with that may be too wide. The ground state's two gaps alone don't show whether spin–orbit coupling has inverted the bands.", "Without spin–orbit coupling, the gap in r²SCAN+rVV10 of a compound of Pb, Bi or Po can be far wider than the real one, as it is in PbTe and Bi₂Te₃.", "With spin–orbit coupling a gap in r²SCAN+rVV10 is usually too narrow, unless the bands are inverted, so it needn't be nearer the real one than the gap without.", "r²SCAN+rVV10 can choose the wrong magnetic order, or give one to a crystal that really has none."], "caution": "Some of these results are doubtful; see the notes after them.", "structure": {"cell": {"a": 8.683, "c": 7.166}, "sites": [["Mn", "2a", 0, 0, 0], ["Tl", "4c", 0, 0.5, 0], ["Sn", "2b", 0, 0, 0.5], ["Po", "8i", 0.1826, 0.1826, 0.2472]], "relaxed_in": "r²SCAN+rVV10", "starting_structure": "a calculated one, made by putting other elements into a structure from the Materials Project or the Crystallography Open Database, with its cell estimated from like compounds, by learned potentials and a fit to DFT's volumes"}, "values": {"electron_mass_mₑ": 0.2, "electron_masses_by_direction_mₑ": {"in the ab plane": 0.19, "along c": 0.25}, "electron_density_of_states_mass_mₑ": 0.44, "effective_density_of_conduction_states_at_300_K_per_cm3": 7.2e+18, "distance_to_the_next_conduction_band_of_its_spin_eV": 0.15, "hole_mass_mₑ": 0.5, "hole_masses_by_direction_mₑ": {"in the ab plane": 0.37, "along c": 1.9}, "hole_density_of_states_mass_mₑ": 0.6, "effective_density_of_valence_states_at_300_K_per_cm3": 1.2e+19, "distance_to_the_next_valence_band_of_its_spin_eV": 0.15}, "ground_state": {"method": "r²SCAN+rVV10", "program": "dft", "energy_above_hull_meV_per_atom": 0, "magnetic_order": "antiferromagnetic"}, "notes_on_the_results": {"notes": ["Spin–orbit coupling, which is left out, takes much of r²SCAN+rVV10's gap, so the real masses may be far from these, and even several times lighter.", "The real crystal may be a metal, without these band edges.", "The magnetic cell is twice as large as the crystal's primitive cell. That folds the bands, so the next band can be the same one, brought from another wavevector."]}, "run_times": {"this_property": ["r²SCAN+rVV10 single point with band energies, 7 runs (16 atoms, 72 k-points, spin-polarised): from 49 s (bands at 18 k-points) to 17 min (bands at 320 k-points) on 16 vCPUs, summing to 47 min.", "BoltzTraP2, band interpolation and Boltzmann transport (16 atoms, 10 bands, 405 irreducible k-points): 10 s on 4 vCPUs (AMD EPYC).", "Together these used 12 vCPU-hours."]}}